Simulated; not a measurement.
{"formula": "SrSn3Se4", "space_group": "Pm", "property": "surface energy and band edges", "of": {"face": "(1 1 1)", "terminations": ["Se, with half a plane of Sn at 0.18 Å and Se at 0.62 Å beneath it as cut", "Se, with half a plane of Sn at 0.26 Å and Se at 0.84 Å beneath it as cut"]}, "method": {"name": "r²SCAN+rVV10 on a slab", "program": "dft"}, "notes": ["The cut isn't flat, but goes round some atoms.", "The slab's two sides differ, so its energy and stress are their means, and any pair of numbers is in the order of the terminations.", "The slab is bare and stoichiometric. A learned potential (PET-OMat) chose its cut.", "The values leave out spin–orbit coupling."], "caution": "Some of these results are doubtful; see the notes after them.", "structure": {"cell": {"a": 4.446, "b": 4.222, "c": 11.818, "beta": 91.96}, "sites": [["Sr", "1a", 0, 0, 0], ["Sn", "1a", 0.2247, 0, 0.5064], ["Sn", "1b", 0.5238, 0.5, 0.7308], ["Sn", "1b", 0.7349, 0.5, 0.2398], ["Se", "1a", 0.3324, 0, 0.2499], ["Se", "1a", 0.9318, 0, 0.7358], ["Se", "1b", 0.4928, 0.5, 0.9598], ["Se", "1b", 0.8277, 0.5, 0.4642]], "relaxed_in": "r²SCAN+rVV10", "starting_structure": "a calculated one from the Open Quantum Materials Database", "slab": {"atoms": 48, "thickness_A": 17.7, "surface_cell": {"a": 6.13, "b": 12.55, "gamma": 78.0}}}, "values": {"mean_surface_energy_J_per_m2": null, "ionisation_energy_eV": null, "electron_affinity_eV": null}, "ground_state": {"method": "r²SCAN+rVV10", "program": "dft", "energy_above_hull_meV_per_atom": 31, "magnetic_order": "none"}, "notes_on_the_results": {"notes": ["As cut, the slab has an electric field inside, from a polar cut or from charge that passes between its sides, and it wasn't relaxed. Another termination of this face needn't have one. Such a field tilts a slab's levels, and makes its energy depend on its thickness. So its figures are unreliable, and none is given as a value.", "The cut breaks 5.3 Sn–Se (2.77 to 3.05 Å) and 2.7 Sr–Se (3.09 to 3.11 Å) bonds per nm², besides 5.3 Sn–Se (3.38 to 3.47 Å) and 4.0 Sn–Sn (3.61 Å) contacts, for the two new faces together.", "The remaining notes are on the crystal's structure and ground state.", "At its size, the gap in r²SCAN+rVV10 is typically 20 to 40% too narrow, by our tests, and can be under half the real one."], "on_the_method": {"known_error": "None applies, since it gives no value."}}, "run_times": {"this_property": ["The learned potential PET-OMat, first guess at the structure, which DFT may not use (8 atoms): 9 s on 4 vCPUs (Intel Xeon).", "The learned potential PET-OMat, screening and relaxations of candidate slabs, 4 runs (at most 128 atoms): from 49 s (1 face) to 2.4 min (13 faces) on 16 vCPUs (AMD EPYC), summing to 6.2 min.", "r²SCAN+rVV10 single point, 3 runs (cell with vacuum): from 19 s (16 atoms, 49 k-points) to 86 s (48 atoms, 15 k-points) on 16 vCPUs (AMD EPYC), summing to 2.1 min.", "r²SCAN+rVV10 single point, 9 runs: from 23 s (8 atoms, 147 k-points) to 3.9 min (8 atoms, 990 k-points) on 4 vCPUs, summing to 15 min.", "r²SCAN+rVV10 single point, 5 runs (48 atoms, cell with vacuum): from 5 s (15 k-points) to 9 s (45 k-points) on one H100 GPU, summing to 33 s.", "r²SCAN+rVV10 single point, 2 runs (48 atoms, cell with vacuum): 91 s (15 k-points) and 2.6 min (45 k-points) on 16 vCPUs (AMD EPYC).", "r²SCAN+rVV10 single point with band energies (8 atoms, 96 k-points, bands at 1 k-point): 19 s on 4 vCPUs (AMD EPYC).", "HSE06 single point with band energies (8 atoms, 72 k-points, bands at 4 k-points): 63 s on 16 vCPUs (AMD EPYC).", "r²SCAN+rVV10 single point with band energies (8 atoms, 72 k-points, bands at 1 k-point): 13 s on 4 vCPUs (AMD EPYC).", "Together these used 4.7 vCPU-hours and 33 s of an H100.", "These runs were for 7 cuts of its faces together."]}}